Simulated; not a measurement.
{"formula": "Pd2CuZn3Ga3", "space_group": "P-62m", "property": "electric field gradients and quadrupole couplings", "method": {"name": "r²SCAN", "program": "our DFT code", "known_error": "In our tests on 74 crystals, 83 quadrupole couplings of various elements lay typically 10% from the measured ones, and within 25% four times in five, though small ones can be far off."}, "notes": ["The gradients are for atoms at rest. Vzz is the tensor's principal value of largest size. A coupling is the size of eQVzz/h, for the isotope's tabulated quadrupole moment Q (Stone, IAEA, INDC(NDS)-0833, 2021).", "The gradient at Pd is what is left of large parts that cancel. In our repeats of gradients over 0.3 × 10²¹ V/m² that passed our other checks, our DFT code's and VASP's sizes differed by over a quarter at 3 of 36 sites of Pd and 12 of 55 of Pt."], "caution": "Some of these results are doubtful; see the notes after them.", "structure": {"cell": {"a": 7.189, "c": 2.9}, "sites": [["Pd", "2c", "1/3", "2/3", 0], ["Cu", "1b", 0, 0, 0.5], ["Zn", "3f", 0.2822, 0, 0], ["Ga", "3g", 0.6325, 0, 0.5]], "relaxed_in": "r²SCAN", "starting_structure": "a calculated one from the Alexandria database"}, "values": {"sites": {"Pd": {"Vzz_1e21_V_per_m2": -1.1, "asymmetry": 0.0, "isotope": "105Pd", "quadrupole_coupling_size_MHz": 17.5, "highest_NQR_line_MHz": 5.26}, "Cu": {"Vzz_1e21_V_per_m2": 1.76, "asymmetry": 0.0, "Vzz_axis": "along c", "isotope": "63Cu", "quadrupole_coupling_size_MHz": 9.38, "highest_NQR_line_MHz": 4.69}, "Zn": {"Vzz_1e21_V_per_m2": 3.05, "asymmetry": 0.54, "isotope": "67Zn", "quadrupole_coupling_size_MHz": 9.01, "highest_NQR_line_MHz": 2.57}, "Ga": {"Vzz_1e21_V_per_m2": -3.31, "asymmetry": 0.67, "isotope": "69Ga", "quadrupole_coupling_size_MHz": 13.7, "highest_NQR_line_MHz": 7.32}}}, "ground_state": {"method": "r²SCAN", "program": "our DFT code", "energy_above_hull_meV_per_atom": 91, "magnetic_order": "none"}, "notes_on_the_results": {"notes": ["By Löwdin's projections, Cu's d orbitals hold 9.77 electrons, and dxy + dx²−y² − (dxz + dyz)/2 − dz² is −0.03, with z along the axis of Vzz. These counts move charge from anions to cations, so they compare only between sites with like neighbours, and to about 0.03 electron. A positive imbalance makes Vzz more positive, but uneven p orbitals, which aren't counted, often outweigh it.", "At Pd, Zn and Ga, a coarser mesh of k-points may change the gradient by up to a quarter, or by 0.04 × 10²¹ V/m² where it is small."]}, "run_times": {"this_property": ["Our DFT code, r²SCAN single point with electric field gradients (9 atoms, 4,032 k-points): 31 s on 16 vCPUs (AMD EPYC).", "Our DFT code, r²SCAN single point with electric field gradients (9 atoms, 1,782 k-points): 43 s on 4 vCPUs (AMD EPYC).", "Our DFT code, r²SCAN single point (9 atoms, 833 k-points): 30 s on 4 vCPUs (AMD EPYC).", "Together these used 13 vCPU-minutes."]}}